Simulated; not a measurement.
{"what": "The passage of one Y atom through monolayer 1H-TaS₂ with two S vacancies, one in each face and as close as they can be.", "series": ["Metals through monolayer 1H-TaS₂ with two S vacancies, one in each face and as close as they can be (the metal changes)", "Y through openings in monolayer 1H-TaS₂ (the opening changes)", "Y through sheets with two chalcogen vacancies, one in each face and as close as they can be (the sheet changes)"], "method": "Plane-wave PAW DFT in our DFT code, with a smooth cutoff about 330 eV, Gaussian smearing of 0.1 eV, a dipole correction and a search for lower electronic states at each minimum and top. Structures, and every value that names no other method, are from rev-vdW-DF2 on a shifted 2×2 k-mesh, at its own lattice constant. The values of r²SCAN+rVV10, RPBE are single points at those structures, and not their own minima or saddles. RPBE has no dispersion. In our tests r²SCAN+rVV10 made cells of this sheet magnetic with no guest, which is probably false and makes that method's values noisy. Each value under energies includes the change that rev-vdW-DF2 gave on a shifted 4×4 k-mesh. The periodic cell is neutral, with one guest, and the sheet free-standing, with no substrate, metal film or field. Energies are static, with no zero-point or thermal terms, and with collinear spin and no spin–orbit coupling.", "search": "The learned potential PET-MAD-S 1.6 proposed the structures: it dropped the atom on up to ten spots of each face (or of one, where they're alike) and put it at 16 random places in the sheet, all within 2.5 Å of the defect's middle, and relaxed 10 ways through, of which 2 had their minima relaxed in DFT. The minima and tops given here were then relaxed in rev-vdW-DF2, with every atom free and the cell fixed, the tops by a climbing elastic band. The atom was also dropped into the widest channel in rev-vdW-DF2 itself. The path is the lowest over all those hops, which may be joined through copies by symmetry. Hops that looked far lower than the highest weren't climbed. No path was tried on which the atom stays behind in place of one of the sheet's, so a lower route may exist.", "lab_check": "The barriers are unchecked, as we found no measured one for a metal's passage through a known opening. Against related measurements, mostly on supported sheets or bulk crystals, r²SCAN+rVV10 missed two of our marks. Taking a top under the free atom's energy plus 0.3 eV as passable, it gave 4 of 5 reported outcomes (3 of them inferred with DFT's help), but not the only one that was blocked, Au at bilayer silica. For K on graphene it gave a binding 46% (0.46 eV) stronger, and a height just over 7% lower, than those on graphite, against marks of 25% and 7%. It met our marks on 6 bond lengths in graphene's holes (1.2% off on average; 4 are EXAFS fits of N-doped carbon powders) and on adatoms' sites and magnetism (5 of 6 right, but not Co's site).", "known_errors": "The search can miss a lower path or minimum. A second one, with other random starts and twice the effort, moved 5 of 58 random cases' barriers by over 0.1 eV: one down by 0.4 eV (53%), and four up by 8 to 14%. Another learned potential led DFT to a barrier over 0.1 eV lower in 2 of 27 (by 4 to 5%), and to such a deeper minimum in 1 of 28 (by 7% of its binding). Cells about twice as large moved 10 barriers by 0.05 eV on average (1.5% of their mean, but 45% of the smallest), and their binding energies by up to 7%, though the cases that depend most on the k-mesh weren't among them. In 4 cases VASP, on the same structures, differed by up to 0.02 eV in the barrier (at most 8%) and up to 0.13 eV in the binding energy (29% of that one).", "definitions": "A minimum counts if the guest has pulled none of the sheet's atoms from its place and lies within 3.3 Å of the defect's axis, or else only where no other was found. A landing is the lowest such one that an atom dropped from that side relaxed into, which can lie within the sheet, or at which the proposed paths stopped at over 2.1 Å from the middle on that side, if the way from there has the same top. A barrier is the path's top over that landing, so it leaves out the energy to get away again afterwards. The binding energy is the free atom's and the empty sheet's, less that of the deepest minimum that counts, which needn't lie on the path. A height is over the sheet's middle plane, as that lies about the atom. The solid metal is hcp Y.", "empty_sheet": {"cell": "Ta16S30", "unstrained_lattice_constant_A": 3.325, "faces_are_alike": true, "widest_straight_channel_radius_to_the_nuclei_A": 1.89, "cell_moment_muB": {"rev-vdW-DF2": 0.0, "r²SCAN+rVV10": 0.42, "RPBE": 0.0}, "work_function_of_the_upper_face_eV": 5.96, "about": "This is the lowest form that was found from starts near the plain cut. One whose atoms have hopped to other sites could be lower.", "largest_move_as_the_opening_relaxed_A": 0.08}, "free_atom_moment_muB": {"rev-vdW-DF2": 1.0, "r²SCAN+rVV10": 1.0, "RPBE": 1.0}, "energies": {"barrier_from_above_eV": {"rev-vdW-DF2": 2.62, "r²SCAN+rVV10": 2.66, "RPBE": 2.49}, "binding_energy_eV": {"rev-vdW-DF2": 6.38, "r²SCAN+rVV10": 6.55, "RPBE": 5.66}, "top_over_the_free_atom_eV": {"rev-vdW-DF2": -3.77, "r²SCAN+rVV10": -3.89, "RPBE": -3.17}, "deepest_minimum_over_the_solid_metal_eV": {"rev-vdW-DF2": -2.15}, "top_over_the_solid_metal_eV": {"rev-vdW-DF2": 0.46}, "deepest_minimum_over_an_adatom_on_the_perfect_sheet_eV": {"rev-vdW-DF2": 0.28, "r²SCAN+rVV10": -0.03, "RPBE": 0.21}, "top_over_an_adatom_on_the_perfect_sheet_eV": {"rev-vdW-DF2": 2.9, "r²SCAN+rVV10": 2.63, "RPBE": 2.7}}, "agreement": {"barrier_from_above": "The 3 functionals span 0.17 eV (6% of rev-vdW-DF2's value), and agree on the sign.", "binding_energy": "The 3 functionals span 0.89 eV (14% of rev-vdW-DF2's value), and agree on the sign.", "top_over_the_free_atom": "The 3 functionals span 0.72 eV (19% of rev-vdW-DF2's value), and agree on the sign."}, "rates": {"about": "log₁₀ of the passages a second of an atom at the upper landing, by Arrhenius's law with an assumed, and not calculated, attempt frequency of 10¹³ per second. It leaves out getting away on the far side, and the atom's leaving by easier ways.", "at_100_C": {"rev-vdW-DF2": -22.4, "r²SCAN+rVV10": -22.9, "RPBE": -20.6, "spread_in_decades": 2.3}, "at_400_C": {"rev-vdW-DF2": -6.6, "r²SCAN+rVV10": -6.9, "RPBE": -5.6, "spread_in_decades": 1.3}}, "landing_from_above": {"height_A": 2.52, "nearest_neighbours_A": {"S": [2.57, 2.57], "Ta": [3.04, 3.04, 3.65]}, "guest_hirshfeld_moment_muB": 0.01, "guest_bader_charge_e": 1.54, "largest_move_of_a_sheet_atom_A": 0.18, "cell_moment_muB": {"rev-vdW-DF2": 0.37, "r²SCAN+rVV10": 1.24, "RPBE": 0.87}, "work_function_of_the_upper_face_eV": 4.94}, "top_of_the_path": {"height_A": -2.04, "nearest_neighbours_A": {"S": [2.7, 2.78, 2.82], "Ta": [3.25, 3.27, 3.43]}, "guest_hirshfeld_moment_muB": 0.0, "guest_bader_charge_e": 1.61, "sheet_bonds_opened": ["S–Ta from 2.43 to 3.66 Å", "S–Ta from 2.52 to 4.67 Å"], "sheet_bonds_made": ["S–Ta from 4.17 to 2.40 Å"], "largest_move_of_a_sheet_atom_A": 2.12, "cell_moment_muB": {"rev-vdW-DF2": 0.0, "r²SCAN+rVV10": 0.69, "RPBE": 0.0}, "work_function_of_the_upper_face_eV": 5.71, "energy_of_bending_the_sheet_alone_eV": 2.85}, "lower_minimum_with_an_atom_of_the_sheet_out_of_its_place": {"under_the_deepest_that_counts_eV": 0.4, "height_A": 2.5, "from_the_axis_A": 0.99, "nearest_neighbours_A": {"S": [2.58, 2.58], "Ta": [3.03, 3.06, 3.65, 3.79]}, "sheet_bonds_opened": ["S–Ta from 2.49 to 4.39 Å", "S–Ta from 2.52 to 5.67 Å"], "sheet_bonds_made": ["S–Ta from 4.12 to 2.46 Å", "S–Ta from 5.20 to 2.50 Å"]}, "path": {"about": "From above to below, in rev-vdW-DF2, without the finer mesh. Energies count from the landing from above, and the images' include the smearing's entropy.", "steps": [{"minimum_eV": 0.0, "height_A": 2.52, "nearest_neighbours_A": {"S": [2.57, 2.57], "Ta": [3.04, 3.04, 3.65]}}, {"hop": "climbed", "top_eV": 1.97, "images_height_A": [2.52, 2.36, 2.18, 2.04, 1.87, 1.5, 1.35], "images_eV": [0.0, 0.33, 1.03, 1.61, 1.99, 1.82, 1.72], "images_cell_moment_muB": [0.4, 0.0, 0.0, 0.0, 0.0, 0.0, 0.0]}, {"minimum_eV": 1.71, "height_A": 1.35, "nearest_neighbours_A": {"S": [2.57, 2.59, 2.81], "Ta": [3.23, 3.37, 3.39, 3.4]}}, {"hop": "climbed", "top_eV": 2.51, "images_height_A": [1.35, 1.18, 0.73, -0.0, -0.52, -0.75], "images_eV": [1.72, 2.07, 1.89, 2.53, 2.45, 2.4], "images_cell_moment_muB": [0, 0, 0, 0, 0, 0], "its_dips_relaxed": [{"minimum_eV": 1.5, "height_A": 1.08, "nearest_neighbours_A": {"S": [2.55, 2.6, 2.81, 2.87, 3.08], "Ta": [3.2, 3.27, 3.37, 3.55, 3.79]}}]}, {"minimum_eV": 2.39, "height_A": -0.75, "nearest_neighbours_A": {"S": [2.61, 2.72, 2.82, 2.94, 2.94], "Ta": [3.1, 3.33, 3.42, 3.59, 3.78]}}, {"hop": "climbed", "top_eV": 2.65, "images_height_A": [-0.75, -1.12, -1.86, -2.04, -2.16, -2.29, -2.51, -2.54, -2.52], "images_eV": [2.4, 2.47, 2.53, 2.65, 1.87, 1.58, 0.15, 0.27, 0.0], "images_cell_moment_muB": [0.0, 0.0, 0.0, 0.0, 0.0, 0.0, 0.0, 0.0, 0.4], "its_dips_relaxed": [{"minimum_eV": 0.01, "height_A": -2.52, "nearest_neighbours_A": {"S": [2.57, 2.57], "Ta": [3.04, 3.04, 3.66]}}]}, {"minimum_eV": 0.0, "height_A": -2.52, "nearest_neighbours_A": {"S": [2.57, 2.57], "Ta": [3.04, 3.04, 3.65]}}], "crosses_this_far_from_the_axis_A": 1.3, "higher_paths_tops_eV": [2.99]}, "structures": {"about": "Cartesian positions in Å, from rev-vdW-DF2, of the guest and of 24 of the sheet's atoms about its way.", "cell": [[13.302, 0.0, 0.0], [-6.651, 11.52, 0.0], [0.0, 0.0, 17.0]], "empty": ["Ta -1.70 0.98 0.00", "Ta -3.27 3.82 0.00", "S -1.63 2.81 1.59", "S -1.63 2.81 -1.59", "Ta 1.66 -4.81 0.00", "Ta 0.00 -1.87 0.00", "S 1.60 -2.83 1.56", "S 1.60 -2.83 -1.56", "Ta 1.62 0.94 0.00", "S 3.25 0.03 1.56", "S 3.25 0.03 -1.56", "Ta -0.02 3.83 0.00", "S 1.65 2.81 1.55", "S 1.65 2.81 -1.55", "Ta 3.28 -1.90 0.00", "Ta 4.99 0.97 0.00", "Ta 3.32 3.88 0.00", "Ta -4.94 0.92 0.00", "S -3.25 0.01 1.59", "S -3.25 0.01 -1.59", "Ta -1.70 -4.82 0.00", "Ta -3.33 -1.90 0.00", "S -1.61 -2.83 1.55", "S -1.61 -2.83 -1.55"], "landing_from_above": ["Y -0.98 -0.56 2.50", "Ta -1.56 0.92 -0.09", "Ta -3.28 3.82 0.02", "S -1.58 2.75 1.57", "S -1.65 2.83 -1.59", "Ta 1.67 -4.77 0.02", "Ta 0.02 -1.80 -0.09", "S 1.59 -2.74 1.56", "S 1.62 -2.85 -1.59", "Ta 1.57 0.90 -0.08", "S 3.22 0.02 1.52", "S 3.27 0.02 -1.58", "Ta 0.00 3.79 -0.02", "S 1.63 2.78 1.52", "S 1.66 2.83 -1.58", "Ta 3.28 -1.90 -0.02", "Ta 5.00 0.97 0.00", "Ta 3.35 3.86 0.00", "Ta -5.02 0.95 0.00", "S -3.30 0.06 1.59", "S -3.28 0.01 -1.54", "Ta -1.68 -4.84 0.00", "Ta -3.30 -1.91 0.03", "S -1.60 -2.88 1.59", "S -1.63 -2.85 -1.54"], "top_of_the_path": ["Y 0.39 -0.58 -2.23", "Ta -1.55 1.19 -0.03", "Ta -3.30 3.83 0.06", "S -1.62 2.88 1.65", "S -1.56 3.00 -1.57", "Ta 1.83 -4.81 0.21", "Ta -0.70 -3.47 -1.21", "S 1.60 -2.82 1.57", "S 1.58 -2.94 -1.67", "Ta 1.61 1.19 0.23", "S 3.22 -0.02 1.63", "S 3.00 -0.03 -1.47", "Ta 0.03 3.93 0.11", "S 1.66 2.96 1.78", "S 1.67 2.94 -1.45", "Ta 3.28 -1.99 0.11", "Ta 4.95 0.98 0.05", "Ta 3.35 3.83 0.17", "Ta -4.95 0.95 -0.04", "S -3.11 -0.07 1.35", "S -3.20 0.30 -1.74", "Ta -1.56 -5.27 0.76", "Ta -3.33 -1.77 -0.48", "S -1.61 -2.88 0.89", "S -1.87 -2.19 -2.74"]}, "run_times": ["relaxation with rev-vdW-DF2 in our DFT code (3 atoms): 9 s on 8 vCPUs (AMD EPYC).", "starting structures, relaxed by the learned potential PET-MAD-S 1.6 (46 atoms): 27 s on 4 vCPUs (AMD EPYC).", "rev-vdW-DF2 relaxations in our DFT code, with searches for lower electronic states, 23 runs (46 to 47 atoms): 79 to 286 s each on 16 vCPUs (AMD EPYC).", "a search for resting places and paths, by the learned potential PET-MAD-S 1.6 (47 atoms): 846 s on 8 vCPUs (AMD EPYC).", "rev-vdW-DF2 climbing elastic band in our DFT code, with a search for lower electronic states at its top, 5 runs (47 atoms): 387 to 1,268 s each on 16 vCPUs (AMD EPYC).", "single points in our DFT code, with searches for lower electronic states, by rev-vdW-DF2, r²SCAN+rVV10, RPBE, 4 runs (1 to 47 atoms): 60 to 1,267 s each on 16 vCPUs (AMD EPYC).", "single points in our DFT code, with searches for lower electronic states, by rev-vdW-DF2 (46 atoms): 81 s on 16 vCPUs (AMD EPYC).", "rev-vdW-DF2 relaxation of the solid metal in our DFT code (2 atoms): 22 s on 8 vCPUs (AMD EPYC)."]}